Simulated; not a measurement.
{"formula": "La2PTe", "space_group": "R-3m", "property": "optical response and colour of a metal", "method": {"name": "r²SCAN+rVV10", "program": "dft", "known_error": "In our tests on 21 metals, its reflectance near 633 nm missed the measured one by 4 percentage points in the median, but by 19 to 28 in copper, TiN and AuAl₂, and in an earlier test by 38 in VN."}, "notes": ["The spectrum is that of independent particles, without local fields or spin–orbit coupling. The free electrons' damping isn't calculated, but taken as 0.1 eV. The transitions between bands are smeared by 0.1 eV, and their lifetimes, which would smooth peaks and dips, are left out.", "A reflectance is a flat surface's at normal incidence, and the colour is that of its mirror reflection in daylight. They and ε are means over polarisations. The film is free-standing and has that mean ε, and the sunlight is AM1.5G. The sphere is far smaller than the wavelength, and a value for a range is a mean over photon energy.", "r²SCAN+rVV10 misplaces the f levels of La, so the transitions from or to them are unreliable.", "The lowest plasmon is taken as the first energy at which ε₁ rises through zero with an ε₂ under 2, or under 5 if that zero is sharp. The strongest peak of energy loss can lie far higher."], "values": {"unscreened_plasma_energy_of_free_electrons_eV": 3.5, "least_unscreened_plasma_energy_over_polarisations_eV": 2.76, "polarisation_of_plasmon_and_onset": "across c", "lowest_plasmon_eV": 1.45, "interband_onset_eV": null, "width_of_clear_window_above_plasmon_eV": 0.0, "reflectance_percent": {"450 nm": 27, "550 nm": 27, "633 nm": 20, "650 nm": 18}, "permittivity_at_633_nm": {"ε1": 6.5, "ε2": 1.6}, "interband_ε2": {"0.5 eV": 10, "0.75 eV": 3.9, "1 eV": 11, "1.25 eV": 3.6, "1.5 eV": 1.8, "2 eV": 1.6, "3 eV": 5.6, "5 eV": 8.8}, "colour_CIELAB": {"L*": 58, "a*": -8, "b*": -3, "C*": 8}, "sunlight_absorbed_by_an_opaque_piece_percent": 65, "daylight_through_a_10_nm_film_percent": 63, "width_of_hyperbolic_range_eV": 0.19, "absorption_of_a_small_sphere_in_water_um2_per_um3": {"400 to 700 nm": 7.5, "700 to 1350 nm": 17}, "mean_interband_ε2_from_800_to_2500_nm": 5.6}, "structure": {"cell": {"a": 4.358, "c": 22.256}, "sites": [["La", "6c", 0, 0, 0.261], ["P", "3a", 0, 0, 0], ["Te", "3b", 0, 0, 0.5]], "relaxed_in": "r²SCAN+rVV10", "starting_structure": "a calculated one from the Alexandria database"}, "ground_state": {"method": "r²SCAN+rVV10", "program": "dft", "energy_above_hull_meV_per_atom": 0, "magnetic_order": "none"}, "notes_on_the_results": {"notes": ["The free electrons' plasma energy is 3.50 eV (3.8 across c and 2.8 along c). The plasmon is given for light polarised across c, where the crystal conducts best. With the transitions between bands, the lowest plasmon lies at 1.45 eV, where that polarisation's ε₁ rises through zero and ε₂, with the free electrons' part, is 1.6. By axis, the lowest plasmons are: 1.45 eV across c and 0.64 eV along c.", "Up to 8 eV, the mean ε₂ of the transitions between bands has local peaks of 15 at 0.4 eV, 12 at 1.0 eV and 10 at 4.1 eV. For light polarised across c, the ε₂ of the transitions between bands is already over 1 at 0.3 eV, the lowest energy that is looked at, so no onset is given. But it falls under 1 higher up. Counting only energies below 5 eV, it stays there longest from 1.49 eV, and that stretch ends at 1.89 eV. It is over 1 at the plasmon, so no clear window, in which it would stay under 1, opens there.", "Between 0.5 and 5 eV, a small sphere of it in water absorbs with its most prominent peak at 1.27 eV, where its cross-section for each volume is 41 μm² per μm³ and ε is −3.0 + 2.4i for the polarisation that absorbs most. The sphere's plasmon needs ε₁ near −3.5 and a small ε₂.", "From 0.68 eV to 0.87 eV the crystal is hyperbolic: ε₁ is negative for one polarisation and positive for another, and in both larger in size than ε₂. The loss matters least at 0.75 eV, where ε is −20 + 8.1i across c and 10 + 4.0i along c. Its lower end is set by the positive ε₁, and just beyond it ε is 2.6 + 3.1i along c. Its upper end is set by the positive ε₁, and just beyond it ε is 17 + 19i along c."]}, "run_times": {"this_property": ["r²SCAN+rVV10 single point with independent-particle optics (4 atoms, 500 k-points, 80 bands, k·p interpolation between the k-points): 32 s on 4 vCPUs (AMD EPYC)."]}}